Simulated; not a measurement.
{"formula": "Tl2ScNpS4", "space_group": "P2/m", "property": "magnetic ground state among collinear orders", "method": {"name": "r²SCAN+rVV10", "program": "dft", "known_error": "On compounds of Ce, Yb and the actinides in our tests, it told rightly whether a magnet has a net moment or is an antiferromagnet in 29 of 41, and gave moments to 30 of 43 that have no magnetic order."}, "notes": ["The moments are spins alone, and a site's is that within a sphere whose radius is about 0.4 of its atom's shortest bond.", "A label such as S2 counts that element's sites, in the structure's order.", "The values with spin–orbit coupling rest on a further run, with no atom moved and the spins started along c. All the others leave it out. A small change in an actinide's spin doesn't show that the coupling matters little.", "A partly filled 5f shell has several states in r²SCAN, and a calculation can end in one that is up to 0.1 eV per atom above the lowest, with another gap and another ranking of the magnetic orders.", "The moments on neptunium are the spins alone, without the orbital moment, which opposes the spin and is usually as large or larger. The real moments on neptunium, and their order, may be quite different, or they may vanish.", "The fillings of the 5f orbitals in these states weren't compared, so some of the difference between them may not be a coupling of the spins.", "r²SCAN puts the filled 5f levels of neptunium too high and the empty ones too low, so the real gap may be much wider than r²SCAN's.", "With spin–orbit coupling a gap in r²SCAN+rVV10 is usually too narrow, so it needn't be nearer the real one than the gap without."], "caution": "Some of these results are doubtful; see the notes after them.", "structure": {"cell": {"a": 6.836, "b": 3.94, "c": 7.749, "beta": 106.95}, "sites": [["Tl", "1a", 0, 0, 0], ["Tl", "1e", 0.5, 0.5, 0], ["Sc", "1f", 0, 0.5, 0.5], ["Np", "1g", 0.5, 0, 0.5], ["S", "2m", 0.2153, 0, 0.6926], ["S", "2n", 0.249, 0.5, 0.3005]], "relaxed_in": "r²SCAN+rVV10", "starting_structure": "a calculated one from the Alexandria database"}, "values": {"magnetic_order": "antiferromagnetic", "kind_of_order_is_decided_in_this_method": true, "net_moment_μB_per_formula_unit": 0.0, "site_moments_μB": {"Np": [3.54, -3.54], "S2": [0.03, -0.03]}, "with_spin_orbit": {"sizes_of_spin_moments_μB": {"Np": 3.36}}, "without_it_on_the_same_k_points": {"sizes_of_spin_moments_μB": {"Np": 3.54}}, "list_of_orders": [{"order": "the ground state's order (spins opposed in none of the Np–Np pairs at 3.95 Å, all at 6.81 Å and all at 7.76 Å)", "energy_meV_per_magnetic_atom": -190}, {"order": "spins opposed in none of the Np–Np pairs at 3.95 Å, all at 6.81 Å and none at 7.76 Å", "energy_meV_per_magnetic_atom": -190}, {"order": "spins opposed in none of the Np–Np pairs at 3.95 Å, none at 6.81 Å and all at 7.76 Å", "energy_meV_per_magnetic_atom": -160}, {"order": "spins opposed in all of the Np–Np pairs at 3.95 Å, all at 6.81 Å and none at 7.76 Å", "energy_meV_per_magnetic_atom": -156}, {"order": "parallel spins", "energy_meV_per_magnetic_atom": 0}]}, "ground_state": {"method": "r²SCAN+rVV10", "program": "dft", "energy_above_hull_meV_per_atom": 25}, "notes_on_the_results": {"notes": ["By their coarse meshes of k-points, the list's energies can be several meV off.", "Spins are parallel out to 3.94 Å, and opposed in all of the Np–Np pairs at 6.84 Å and in all at 7.75 Å. The spins form alternating (1 0 −1) layers, 5.8 Å apart.", "This is the lowest state found from eight collinear starts. The list's distances and energies, per Np, are from rougher runs with fewer k-points, on the structure relaxed from parallel spins. With the two compared states relaxed and with the full k-points, this state lies 192 meV per Np below parallel spins. The list leaves out further states, from −154 up. In the list, the state at 0 is a metal."]}}